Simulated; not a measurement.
{"formula": "(N2H5)2(C6O4Cl2)", "space_group": "P2_1/c", "property": "refractive index and optical absorption", "method": {"name": "r²SCAN+rVV10 by independent particles, moved to HSE06's gap, without excitons, local fields, phonons or spin–orbit coupling", "program": "dft", "known_error": "In our tests on three crystals of molecules or rare-gas atoms the refractive index was 6 to 9% too high, partly because their relaxed cells are denser than the measured ones."}, "notes": ["Local fields, which are strong in a molecule or a molecular ion, would lower the index most along its bonds, and can halve the birefringence, though they hardly changed a carbonate's.", "The onsets rest on HSE06's gap, which is too narrow in such crystals, and leave out excitons, which lower a real edge and so take back much of that error, or reverse it. In our two tests, that gap lay 0.3 and 0.4 eV above the measured edge of absorption.", "Coordinates of k are in the reciprocal axes of the conventional cell."], "caution": "Some of these results are doubtful; see the notes after them.", "structure": {"cell": {"a": 7.656, "b": 4.839, "c": 13.053, "beta": 100.64}, "sites": [["C", "4e", 0.0236, 0.2159, 0.0771], ["C", "4e", 0.1396, 0.5764, 0.4442], ["C", "4e", 0.1633, 0.16, 0.0248], ["H", "4e", 0.2821, 0.222, 0.2706], ["H", "4e", 0.3301, 0.5626, 0.8388], ["H", "4e", 0.3895, 0.5889, 0.1009], ["H", "4e", 0.4315, 0.6228, 0.6803], ["H", "4e", 0.4611, 0.1675, 0.9214], ["O", "4e", 0.2712, 0.6273, 0.4037], ["O", "4e", 0.3089, 0.216, 0.5373], ["N", "4e", 0.381, 0.0824, 0.2946], ["N", "4e", 0.484, 0.7321, 0.1351], ["Cl", "4e", 0.0493, 0.0162, 0.6678]], "relaxed_in": "r²SCAN+rVV10", "starting_structure": "a measured one from the Crystallography Open Database"}, "values": {"refractive_index_at_long_wavelengths": 1.88, "electronic_permittivity": 3.54, "refractive_index_at_589_nm": 1.99, "refractive_index_at_589_nm_by_polarisation": {"at 23° from c": 1.74, "along b": 1.81, "at 12° from a": 2.37}, "birefringence_at_long_wavelengths": 0.441, "birefringence_at_589_nm": 0.635, "abbe_number": null, "onset_of_direct_absorption_at_1_per_μm_eV": 2.51, "onset_above_band_gap_eV": 0.08, "onset_of_direct_absorption_at_10_per_μm_eV": 3.15, "direct_absorption_at_589_nm_per_μm": 0, "efficiency_of_an_ideal_solar_cell_0.5_μm_thick_by_direct_absorption_percent": 7.4}, "ground_state": {"method": "r²SCAN+rVV10", "program": "dft", "energy_above_hull_meV_per_atom": 303, "magnetic_order": "none"}, "notes_on_the_results": {"notes": ["Every transition is moved up by 0.77 eV, which makes the least direct gap 2.43 eV, as in HSE06. That is also its band gap.", "The transition across r²SCAN+rVV10's least direct gap, at a point near k = (0.01, 0.47, 0.1), is forbidden or nearly so: its Kane energy 2|p|²/m is under 0.01 eV. The first transition at that point whose mean Kane energy is 1 eV or more lies 0.72 eV higher.", "Some polarisation reaches 1 per μm at 2.46 eV, but from 2.78 to 3.10 eV none does, and only at 4.57 eV do they all. The first polarisation lies along b and the last at 32° from a, 90° apart. In between, the strongest absorption falls back to 0.00 per μm, at 3.04 eV.", "Up to 9 eV, the mean ε₂, smoothed by 0.1 eV, has peaks of 4.3 at 3.6 eV, 5.3 at 6.0 eV, 2.3 at 7.3 eV and 1.8 at 8.8 eV.", "The mean index rises by 0.1347 from 656 to 486 nm, for an Abbe number of 7.4, which doesn't count, since the crystal absorbs at or near those wavelengths.", "Sunlight (AM1.5G) offers 7.1 mA/cm² above the band gap of 2.43 eV, of which a film 500 nm thick on a mirror, with no reflection at its front, absorbs 3.8. With only the radiative loss of a perfect absorber with that gap, a film's efficiency would be 7.4%.", "A weaker band lies below the main absorption, and the onset at 1 per μm may be either's.", "The remaining notes are on the crystal's structure and ground state.", "In our tests on crystals of molecules, so narrow a gap in r²SCAN+rVV10 was typically 25 to 40% narrower than HSE06's, which may itself be too narrow."]}, "run_times": {"this_property": ["HSE06 single point with band energies (52 atoms, 30 k-points, bands at 8 k-points): 71 s on 32 vCPUs (Intel Xeon).", "r²SCAN+rVV10 single point with independent-particle optics (52 atoms, 36 k-points, 18-point k-mesh for the optics, 212 bands, k·p interpolation between the k-points): 24 s on 16 vCPUs (AMD EPYC).", "r²SCAN+rVV10 single point with independent-particle optics (52 atoms, 36 k-points, 1 k-point for the optics, 67 empty bands): 19 s on 16 vCPUs (AMD EPYC).", "Together these used 49 vCPU-minutes."]}}